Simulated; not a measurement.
{"formula": "Ca3Mg4Sn4", "space_group": "Immm", "property": "orbital make-up of the electronic states", "method": {"name": "r²SCAN, with Löwdin's projections of the states", "program": "our DFT code", "known_error": "In our tests on 61 crystals, our DFT code and VASP agreed within 0.05 eV on a centre and 1 point on a share nine times in ten, but another choice of orbitals often changes a share by 10 to 60% of itself, and typically moves a centre by 0.1 eV, or by 0.3 for an early metal's d and 0.7 for a metal's p."}, "notes": ["Our DFT code projects the states on free atoms' orbitals, made orthogonal by Löwdin's method, and our own script averages over energy, so counts and shares are approximate.", "A shell's centre is the mean energy of the middle 80% of its filled states, over all its element's atoms, and its marks are the means around their 10% and 90% points. Its count includes its share of the bonds, so a formally empty shell has one too.", "Energies are from the Fermi level, and states are counted down to −17 eV. A shell may have gaps between its marks, so its centre is a mean and needn't be a level. Weight in a distant band can pull a mark far out, and the centre too.", "Densities of states are of both spins, and are converged to about 5%, except beside narrow peaks and in dips. Those at the Fermi level are averaged over about 0.1 eV, so beside a steep edge they take in its tail.", "The rest of the states lies in shells that aren't named, such as most elements' outer s, or in no orbital, as between the atoms. Most metals' empty p shells aren't projected on, so their neighbours' counts and shares take in part of that weight.", "The empty d shell of Ca is projected on for the shares, and not for the counts.", "The d shell of Ca is wide enough to take in part of the neighbours' states, so its weight at the Fermi level can be too high.", "These states are calculated without spin–orbit coupling, which would split Sn 5p."], "values": {"filled_shells": {"Sn 5s": {"electrons_per_atom": 1.7, "centre_eV": -7.72, "lower_mark_eV": -8.8, "upper_mark_eV": -4.6}, "Sn 5p": {"electrons_per_atom": 4.3, "centre_eV": -2.34, "lower_mark_eV": -4.4, "upper_mark_eV": -0.9}}, "states_at_the_fermi_level_per_eV_per_atom": 0.13, "mean_states_per_eV_per_atom_in_ranges_from_the_fermi_level": {"−1.5 to 0 eV": 0.34, "−0.3 to 0 eV": 0.13, "0 to 0.3 eV": 0.16, "0 to 1.5 eV": 0.42}, "shares_at_the_fermi_level_percent": {"Sn 5p": 47, "Ca 3d": 32, "Sn 5s": 4, "the rest": 16}, "states_at_the_fermi_level_per_eV_per_atom_of_its_element": {"Ca 3d": 0.16, "Sn 5s": 0.015, "Sn 5p": 0.17}}, "structure": {"cell": {"a": 4.723, "b": 7.796, "c": 15.806}, "sites": [["Ca", "2a", 0, 0, 0], ["Ca", "4j", 0.5, 0, 0.3842], ["Mg", "8l", 0, 0.3016, 0.3277], ["Sn", "4h", 0, 0.1901, 0.5], ["Sn", "4i", 0, 0, 0.219]], "relaxed_in": "r²SCAN", "starting_structure": "a calculated one from the Alexandria database"}, "ground_state": {"method": "r²SCAN", "program": "our DFT code", "energy_above_hull_meV_per_atom": 14, "magnetic_order": "none"}, "notes_on_the_results": {"notes": ["Within 1.5 eV of the Fermi level the density of states, per eV and atom and averaged over about 0.1 eV, is highest (0.71) at +1.35 eV. Within 1.5 eV of the Fermi level it is lowest (0.12) at −0.10 eV."]}, "run_times": {"this_property": ["Our DFT code, r²SCAN single point with density of states, 2 runs (11 atoms, 8×8×8 k-mesh, 15×15×15 k-mesh for the density of states): 63 to 71 s each on 16 vCPUs (AMD EPYC).", "Of these, the runs added for the analysis of the shells (methods run: r²SCAN) used 19 vCPU-minutes.", "Of these, the runs added for the analysis of the Fermi level (methods run: r²SCAN) used 17 vCPU-minutes.", "A calculation may also rest on runs that weren't added for it."]}}